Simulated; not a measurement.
{"formula": "FrLi2Bi", "space_group": "Pmmn", "property": "relaxed structure and formation energy", "method": {"name": "r²SCAN+rVV10", "program": "dft", "known_error": "On compounds with a large volume per atom in our tests, it missed measured formation enthalpies by 0.06 eV per atom and volumes by 1.7% on average."}, "notes": ["A learned potential took the relaxation's first steps, and DFT finished it. No distortion of lower symmetry was looked for, except any that an order of spins or orbitals brings, so the crystal may be unstable against one.", "The values with spin–orbit coupling rest on a further run, with no atom moved. All the others leave it out.", "The hull is built from a list of measured and predicted phases of these elements, in the same method. Most of those were relaxed by a learned potential and then loosely by DFT, which in a few left the potential's cell as it was.", "Our list of phases has no other structure of this formula, so none was compared.", "Nearly all the compounds of Fr from which the hull is built are copies of like elements' compounds, so a missing competing phase is likelier than usual.", "Francium has no stable isotope, so this crystal is radioactive.", "Its two gaps alone don't show whether spin–orbit coupling has inverted the bands.", "Without spin–orbit coupling, the gap in r²SCAN+rVV10 of a compound of Pb, Bi or Po can be far wider than the real one, as it is in PbTe and Bi₂Te₃.", "With spin–orbit coupling a gap in r²SCAN+rVV10 is usually too narrow, unless the bands are inverted, so it needn't be nearer the real one than the gap without."], "caution": "Some of these results are doubtful; see the notes after them.", "structure": {"origin_choice": 2, "cell": {"a": 4.899, "b": 7.618, "c": 7.24}, "sites": [["Fr", "2a", 0.25, 0.25, 0.0997], ["Li", "4e", 0.25, 0.0632, 0.5781], ["Bi", "2b", 0.25, 0.75, 0.3586]], "relaxed_in": "r²SCAN+rVV10", "before_relaxation": {"source": "a guess, made by putting other elements into another crystal's structure, with its cell estimated from like compounds, by learned potentials and a fit to DFT's volumes", "space_group": "Pmmn", "origin_choice": 2, "cell": {"a": 4.978, "b": 7.773, "c": 7.256}, "sites": [["Fr", "2a", 0.25, 0.25, 0.1013], ["Li", "4e", 0.25, 0.0655, 0.5769], ["Bi", "2b", 0.25, 0.75, 0.3653]]}}, "values": {"formation_energy_eV_per_atom": -0.592, "energy_above_hull_meV_per_atom": 0, "band_gap_eV": 0.45, "gap_is_direct": true, "least_direct_gap_eV": 0.45, "density_g_per_cm3": 5.48, "volume_Å3_per_atom": 33.78, "magnetic_order": "none", "formation_energy_with_spin_orbit_eV_per_atom": -0.583, "band_gap_with_spin_orbit_eV": 0.17, "least_direct_gap_with_spin_orbit_eV": 0.21, "dimensions_of_bonding": 3, "is_polar": false, "nearest_neighbours_Å": {"Li–Li": 2.85, "Li–Bi": 2.87, "Fr–Li": 3.74}, "neighbours": {"Fr": "8 Li (2 at 3.74, 2 at 4.04 and 4 at 4.14 Å), 6 Bi (2 at 4.13, 2 at 4.25 and 2 at 4.62 Å) and 4 Fr at 4.75 Å", "Li": "3 Li (1 at 2.85 and 2 at 2.87 Å), 3 Bi at 2.87 Å and 4 Fr (1 at 3.74, 1 at 4.04 and 2 at 4.14 Å)", "Bi": "6 Li at 2.87 Å and 4 Fr (2 at 4.13 and 2 at 4.25 Å) [2 more Fr at 4.62 Å]"}, "lowest_mixture_of_other_formulas": [{"formula": "Li3Bi", "space_group": "Fm-3m", "share_of_atoms": 0.5, "formation_energy_eV_per_atom": -0.62, "structure_is_from": "the Materials Project"}, {"formula": "Fr2LiBi", "space_group": "Cmcm", "share_of_atoms": 0.5, "formation_energy_eV_per_atom": -0.525, "structure_is_by_analogy": true}], "energy_above_that_mixture_meV_per_atom": -19}, "notes_on_the_results": {"notes": ["With a gap as narrow as this crystal's, r²SCAN+rVV10 can put the wrong valley lowest, as it does in Ge.", "The formation energy is relative to bcc Fr (a calculated form, as the solid has never been made), bcc Li and rhombohedral Bi.", "The relaxed crystal is itself among the listed phases, one built by analogy with a form of CsLi₂Bi.", "No moments survive from a start with parallel spins.", "The band gap is direct, at Γ."]}, "run_times": {"relaxation_and_ground_state": ["The learned potential PET-MAD, first guess at the structure, which DFT may not use (8 atoms): 13 s on 4 vCPUs (Intel Xeon).", "r²SCAN+rVV10 single point, 3 runs (8 atoms): from 26 s (48 k-points) to 78 s (54 k-points, spin-polarised) on 4 vCPUs (Intel Xeon), summing to 2.3 min.", "r²SCAN+rVV10 relaxation (8 atoms, 72 k-points, 6 steps): 20 s on 16 vCPUs (AMD EPYC).", "r²SCAN+rVV10 single point with band energies (8 atoms, 90 k-points, bands at 111 k-points): 7 s on 16 vCPUs (AMD EPYC).", "r²SCAN+rVV10 single point with band energies (8 atoms, 90 k-points, bands at 4 k-points): 31 s on 4 vCPUs (Intel Xeon).", "r²SCAN+rVV10+SOC single point with band energies, 2 runs (8 atoms, 48 k-points): 19 s (bands at 14 k-points) and 54 s (with a search for the band edges over many further k-points) on 16 vCPUs (AMD EPYC).", "Together these used 39 vCPU-minutes."]}}